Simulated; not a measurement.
{"formula": "YInTeSe", "space_group": "R3m", "property": "surface energy and band edges", "of": {"face": "(0 0 0 1)", "terminations": ["half a plane of In, with Te at 2.13 Å beneath it as cut", "half a plane of In, with Se at 2.49 Å beneath it as cut"]}, "method": {"name": "r²SCAN+rVV10 on a slab", "program": "dft"}, "notes": ["The cut leaves half of one plane on each side, and a face that ends in a whole plane can have very different values.", "The cut breaks 9.6 In–Se (3.49 Å) and 9.6 In–Te (3.25 Å) bonds per nm², for the two new faces together.", "The slab's two sides differ, so its energy and stress are their means, and any pair of numbers is in the order of the terminations.", "The slab is bare and stoichiometric. A learned potential (PET-OMat) chose its cut.", "The values leave out spin–orbit coupling.", "The remaining notes are on the crystal's structure and ground state.", "Without spin–orbit coupling, a narrow gap in r²SCAN+rVV10 of a compound of Sb, Te, Hg or Tl can be too wide as well as too narrow."], "caution": "Some of these results are doubtful; see the notes after them.", "structure": {"cell": {"a": 4.239, "c": 23.971}, "sites": [["Y", "3a", 0, 0, 0], ["In", "3a", 0, 0, 0.1639], ["Te", "3a", 0, 0, 0.5862], ["Se", "3a", 0, 0, 0.3932]], "relaxed_in": "r²SCAN+rVV10", "starting_structure": "a calculated one from the Alexandria database", "slab": {"atoms": 24, "thickness_A": 24.0, "surface_cell": {"a": 4.24, "b": 7.34, "gamma": 90.0}}}, "values": {"mean_surface_energy_J_per_m2": null, "ionisation_energy_eV": null, "electron_affinity_eV": null}, "ground_state": {"method": "r²SCAN+rVV10", "program": "dft", "energy_above_hull_meV_per_atom": 79, "magnetic_order": "none"}, "notes_on_the_results": {"notes": ["As cut, the slab seems to have an electric field inside, from a polar cut or from charge that passes between its sides, and it wasn't relaxed. Another termination of this face needn't have one. Such a field tilts a slab's levels, and makes its energy depend on its thickness. So its figures are unreliable, and none is given as a value."], "on_the_method": {"known_error": "None applies, since it gives no value."}}, "run_times": {"this_property": ["The learned potential PET-OMat, first guess at the structure, which DFT may not use (4 atoms): 13 s on 4 vCPUs (AMD EPYC).", "The learned potential PET-OMat, screening and relaxations of candidate slabs, 6 runs (at most 128 atoms): from 33 s (1 face) to 2.5 min (12 faces) on 16 vCPUs, summing to 5.9 min.", "r²SCAN+rVV10 single point, 19 runs: from 20 s (4 atoms, 1,820 k-points) to 11 min (80 atoms, 35 k-points, cell with vacuum) on 16 vCPUs, summing to 48 min.", "r²SCAN+rVV10 single point, 9 runs: from 17 s (4 atoms, 256 k-points) to 52 s (28 atoms, 6 k-points, cell with vacuum) on 4 vCPUs (Intel Xeon), summing to 4.9 min.", "r²SCAN+rVV10 relaxation in a fixed cell, 2 runs (9 k-points, cell with vacuum): 36 s (28 atoms, 5 steps) and 74 s (40 atoms, 6 steps) on 16 vCPUs (Intel Xeon).", "r²SCAN+rVV10 single point with band energies (40 atoms, 16 k-points, bands at 20 k-points, cell with vacuum): 2.5 min on 16 vCPUs (Intel Xeon).", "r²SCAN+rVV10 single point with band energies (4 atoms, 196 k-points, bands at 1 k-point): 9 s on 4 vCPUs (Intel Xeon).", "HSE06 single point with band energies (4 atoms, 196 k-points, bands at 1 k-point): 19 s on 16 vCPUs (Intel Xeon).", "HSE06 single point (28 atoms, 6 k-points, cell with vacuum): 2.4 min on 16 vCPUs (Intel Xeon).", "Together these used 17 vCPU-hours.", "These runs were for 9 cuts of its faces together."]}}